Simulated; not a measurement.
{"material": "amorphous SiO₂/largely crystalline HfO₂ with an oxide layer of 75% Eu and 25% Pr", "family": "dipole layers between amorphous silica and largely crystalline hafnia", "design": {"dopant": "Eu", "codopant": "Pr", "share": 25}, "added_cations_1e14_per_cm2": {"Eu": 5.44, "Pr": 1.81}, "method": "Learned potentials made this structure. NEP89 quenched the two films, and PET-MAD relaxed them, and then, with every mass set to 25 u, melted the middle of the stack at 5000 K, held it at 3200 K for 4.5 ps, cooled it to 1400 K in 9 ps and then to 100 K, and relaxed it. r²SCAN in VASP at 420 eV (PAW, Γ point, dipole correction) then relaxed it for up to 12 steps, towards 0.12 eV/Å. Atoms tagged 0 stayed where the potentials put them, and those tagged 2 moved as one body. A threshold shift is the vacuum step of a blank, which is the same stack with a layer of HfO₂, less this stack's. The learned potential is poor for open 4f shells, so it melted Y in place of Eu, and only the DFT relaxation tells the two apart. There Eu is trivalent, with its 4f electrons held in the core, so their levels are left out of the gap. The learned potential is poor for open 4f shells, so it melted La in place of Pr, and only the DFT relaxation tells the two apart. There Pr is trivalent, with its 4f electrons held in the core, so their levels are left out of the gap. Our DFT code has no PAW file of Eu, Gd or Yb with 4f in the core, so VASP calculated these cells. The undoped ones are our DFT code's.", "check_against_measurements": "This method missed its check: for six elements, differences between mean shifts were 0.32 V off, where 0.25 was allowed and predicting no change gives 0.44. That supports a large change's direction, and not its size. The other quantities are unchecked. No measured shift was compared for Eu. No measured shift was compared for Pr.", "limits": "There is no silicon channel, gate metal or fixed charge, and the layer was put at the interface by hand. The potentials have no explicit long-range electrostatics. PET-MAD's energies favour large dipoles more than r²SCAN's do, so it probably exaggerates differences between layers. The slab's free faces can set its gap. The melt's height is fixed by an assumed volume for each oxide, which the added thickness mostly repeats.", "note": "This is one small glass. Its step scatters from glass to glass by 0.6 to 1.2 V, depending on the layer, so only the mean of many is a prediction. A state's shares are of its weight inside VASP's PAW spheres, and another division would give other shares.", "caution": "Some of these results are doubtful; see the notes after them.", "zero_of_the_shifts": "The blank only adds HfO₂ to HfO₂, which should shift nothing, yet its vacuum step lies 0.26 ± 0.05 V from that of the stack with no layer, for an unknown cause. So the zero of these shifts is unsure by about that much, and those from the blank were mostly more negative than the measured ones.", "threshold_shift_of_all_cells_V": {"mean": -0.383, "standard_error": 0.066, "cells": 128, "mean_from_the_stack_with_no_layer": -0.118}, "r2SCAN": {"vacuum_step_hafnia_less_silica_eV": -0.574, "slab_gap_eV": 3.802, "highest_filled_state_shares": {"Si": 0.0, "O": 0.95, "Hf": 0.05, "Eu": 0.0, "Pr": 0.0}, "lowest_empty_state_shares": {"Si": 0.04, "O": 0.16, "Hf": 0.01, "Eu": 0.09, "Pr": 0.7}, "threshold_shift_V": -1.258, "largest_force_left_eV_per_angstrom": 0.043, "dopants": {"Eu": {"effective_coordination_number": 5.94, "oxygen_bond_angstrom": 2.374, "share_of_its_oxygens_on_Si": 0.47, "share_of_its_oxygens_on_Hf": 0.69}, "Pr": {"effective_coordination_number": 5.43, "oxygen_bond_angstrom": 2.428, "share_of_its_oxygens_on_Si": 0.67, "share_of_its_oxygens_on_Hf": 0.5}}, "Si_O_Si_bridges": 39, "oxygens_on_one_Si": 18, "O_O_bonds": 0}, "structure_from_the_learned_potentials": {"cell_angstrom": [10.5, 10.5, 30.0], "elements": "Si O O O O Si O Si O O O O O O O O Si O O O O Si Si O Si Si Si Si O O O O O O O O O Si O O O Si Si O O O Si O Si Si Si Si O O Si O O O O O O O Si Si O O Si Si O Si O O Hf O O O Hf O O Hf O Hf Hf Hf O O O Hf Hf Hf O O O O O O O O O O O Hf O Hf Hf O O O Hf Hf O Hf O Hf O O O O O Hf Hf O O O O O Hf O O O O Hf Hf O Hf O O O O O O O Hf Hf Eu O O Eu O O Eu Eu O Pr O O O O Eu Pr Eu O O O", "tags": "11111001100110100000000001110111011111111100100110011011011010110000000121211111112121121212121212212222112111111121222221222111221221112222122211111111111111111111", "positions_angstrom": [[2.826, 0.085, 11.558], [3.017, 6.854, 12.119], [8.984, 3.856, 12.22], [2.603, 9.318, 12.589], [4.16, 0.041, 10.72], [8.188, 0.898, 7.13], [1.486, 5.811, 5.481], [4.013, 1.143, 13.931], [3.045, 1.323, 12.587], [5.612, 6.841, 7.478], [10.018, 4.666, 8.741], [6.503, 5.288, 12.28], [4.625, 2.588, 14.389], [2.063, 1.444, 8.101], [8.703, 9.326, 10.705], [3.98, 1.221, 6.153], [5.26, 0.381, 6.723], [0.76, 6.857, 7.797], [5.217, 0.581, 8.324], [10.128, 4.132, 6.234], [8.543, 2.496, 7.457], [6.962, 6.324, 8.276], [1.515, 7.2, 6.39], [6.756, 0.891, 6.318], [4.861, 9.972, 9.432], [3.415, 7.962, 13.2], [7.374, 3.873, 12.289], [6.16, 2.871, 14.882], [9.312, 0.175, 6.156], [5.007, 8.138, 13.227], [10.046, 9.615, 12.726], [6.326, 8.868, 15.443], [3.102, 7.544, 6.604], [2.757, 7.924, 14.681], [1.616, 4.71, 12.324], [3.04, 0.511, 15.033], [6.241, 9.381, 10.026], [9.667, 1.377, 15.685], [1.606, 0.118, 10.5], [10.298, 1.536, 9.693], [6.328, 5.618, 9.596], [6.086, 9.191, 13.874], [1.259, 4.335, 6.195], [4.125, 8.691, 8.739], [9.17, 7.075, 12.119], [7.865, 5.227, 7.411], [2.407, 1.551, 6.471], [0.151, 5.104, 15.515], [10.197, 6.648, 15.894], [0.943, 5.465, 8.618], [9.067, 4.085, 7.49], [7.717, 9.169, 9.427], [6.746, 1.811, 15.931], [0.387, 9.993, 8.02], [8.845, 8.623, 12.217], [0.367, 1.42, 16.839], [1.448, 0.438, 5.775], [6.528, 3.345, 10.947], [5.32, 0.161, 13.691], [7.754, 7.709, 8.709], [6.752, 4.985, 18.287], [8.077, 10.421, 8.475], [5.735, 4.823, 10.866], [2.63, 5.463, 11.343], [0.643, 8.482, 5.838], [5.111, 9.277, 6.399], [0.287, 9.986, 6.397], [4.492, 8.036, 7.282], [2.027, 2.975, 5.737], [0.948, 0.635, 9.022], [1.867, 4.512, 7.698], [7.078, 2.902, 13.554], [8.448, 9.712, 22.98], [2.282, 3.019, 16.073], [4.567, 9.705, 24.466], [6.194, 4.208, 15.83], [1.468, 1.282, 20.293], [4.438, 1.933, 17.372], [10.357, 1.193, 14.229], [0.614, 3.653, 17.0], [2.856, 9.435, 20.97], [4.238, 9.039, 19.544], [0.613, 0.95, 24.077], [2.813, 7.848, 16.881], [7.333, 0.963, 22.697], [8.14, 6.043, 20.806], [10.449, 7.459, 14.489], [5.865, 0.958, 24.091], [7.661, 3.408, 17.377], [3.205, 6.196, 22.986], [5.603, 0.191, 19.515], [1.758, 9.698, 24.505], [4.4, 9.079, 17.515], [4.568, 6.199, 24.468], [1.785, 2.399, 18.564], [1.76, 6.195, 24.505], [3.028, 0.422, 19.026], [7.013, 6.211, 24.519], [1.763, 2.696, 24.504], [0.716, 5.897, 20.427], [4.618, 4.455, 22.503], [0.616, 7.948, 24.082], [4.614, 0.953, 22.505], [0.615, 4.448, 24.08], [2.504, 1.099, 16.984], [4.161, 4.089, 19.039], [4.57, 2.707, 24.46], [1.87, 4.928, 17.975], [7.289, 1.256, 20.354], [1.121, 8.023, 20.482], [3.397, 5.934, 20.842], [4.387, 1.995, 19.393], [4.26, 6.432, 16.719], [9.617, 4.505, 20.348], [9.86, 0.962, 22.493], [3.077, 2.584, 20.866], [9.865, 7.957, 22.498], [4.618, 7.948, 22.508], [9.818, 9.712, 24.451], [5.864, 4.458, 24.093], [8.451, 6.211, 22.986], [8.784, 0.086, 16.13], [7.336, 7.96, 22.7], [7.013, 2.709, 24.513], [7.01, 9.709, 24.51], [7.551, 8.696, 18.148], [2.25, 4.519, 19.945], [5.75, 7.524, 19.766], [2.087, 0.948, 22.689], [9.819, 6.206, 24.459], [0.73, 7.33, 16.95], [8.449, 2.712, 22.982], [3.204, 9.699, 22.988], [9.774, 7.905, 19.584], [7.785, 7.999, 20.066], [8.014, 9.827, 20.839], [9.862, 4.46, 22.497], [2.091, 7.946, 22.696], [7.335, 4.465, 22.702], [2.087, 4.447, 22.691], [8.525, 2.782, 20.872], [9.821, 2.708, 24.453], [5.866, 7.955, 24.095], [3.203, 2.7, 22.982], [5.584, 5.157, 20.373], [8.652, 6.71, 16.373], [2.458, 7.941, 18.947], [1.02, 9.504, 14.386], [7.634, 1.649, 18.408], [7.465, 9.09, 13.018], [6.469, 10.468, 17.079], [6.548, 6.952, 16.962], [0.645, 3.195, 20.544], [10.023, 9.383, 17.81], [1.677, 9.677, 16.643], [1.761, 5.767, 9.984], [5.932, 2.721, 20.446], [4.11, 4.823, 10.946], [10.291, 5.526, 13.112], [9.72, 1.305, 11.829], [3.93, 4.254, 16.858], [9.437, 4.045, 18.342], [0.514, 10.078, 19.906], [9.145, 2.921, 15.981]]}, "structure_after_r2SCAN": {"cell_angstrom": [10.5, 10.5, 30.0], "elements": "Si O O O O Si O Si O O O O O O O O Si O O O O Si Si O Si Si Si Si O O O O O O O O O Si O O O Si Si O O O Si O Si Si Si Si O O Si O O O O O O O Si Si O O Si Si O Si O O Hf O O O Hf O O Hf O Hf Hf Hf O O O Hf Hf Hf O O O O O O O O O O O Hf O Hf Hf O O O Hf Hf O Hf O Hf O O O O O Hf Hf O O O O O Hf O O O O Hf Hf O Hf O O O O O O O Hf Hf Eu O O Eu O O Eu Eu O Pr O O O O Eu Pr Eu O O O", "tags": "11111001100110100000000001110111011111111100100110011011011010110000000121211111112121121212121212212222112111111121222221222111221221112222122211111111111111111111", "positions_angstrom": [[2.769, -0.029, 11.51], [2.94, 6.625, 12.177], [8.872, 3.601, 12.08], [2.566, 9.148, 12.46], [4.122, 0.037, 10.696], [8.188, 0.898, 7.13], [1.486, 5.811, 5.481], [3.925, 1.009, 13.889], [2.928, 1.178, 12.577], [5.612, 6.841, 7.478], [10.018, 4.666, 8.741], [6.442, 5.105, 12.213], [4.504, 2.479, 14.321], [2.063, 1.444, 8.101], [8.692, 9.302, 10.675], [3.98, 1.221, 6.153], [5.26, 0.381, 6.723], [0.76, 6.857, 7.797], [5.217, 0.581, 8.324], [10.128, 4.132, 6.234], [8.543, 2.496, 7.457], [6.962, 6.324, 8.276], [1.515, 7.2, 6.39], [6.756, 0.891, 6.318], [4.861, 9.972, 9.432], [3.357, 7.823, 13.134], [7.266, 3.667, 12.156], [6.06, 2.779, 14.752], [9.312, 0.175, 6.156], [4.946, 8.016, 13.065], [9.986, 9.447, 12.663], [6.192, 8.699, 15.312], [3.102, 7.544, 6.604], [2.711, 7.821, 14.616], [1.571, 4.452, 12.18], [2.991, 0.341, 14.998], [6.24, 9.384, 10.022], [9.526, 1.223, 15.531], [1.573, 0.01, 10.44], [10.31, 1.546, 9.674], [6.321, 5.601, 9.578], [6.002, 9.061, 13.754], [1.259, 4.335, 6.195], [4.125, 8.691, 8.739], [9.061, 6.934, 11.975], [7.865, 5.227, 7.411], [2.407, 1.551, 6.471], [0.064, 4.937, 15.398], [10.084, 6.477, 15.76], [0.943, 5.465, 8.618], [9.067, 4.085, 7.49], [7.706, 9.166, 9.406], [6.62, 1.748, 15.838], [0.387, 9.993, 8.02], [8.784, 8.484, 12.148], [0.219, 1.209, 16.685], [1.448, 0.438, 5.775], [6.424, 3.227, 10.782], [5.244, 0.046, 13.61], [7.754, 7.709, 8.709], [6.572, 4.766, 18.139], [8.077, 10.421, 8.475], [5.683, 4.73, 10.768], [2.59, 5.302, 11.297], [0.643, 8.482, 5.838], [5.111, 9.277, 6.399], [0.287, 9.986, 6.397], [4.492, 8.036, 7.282], [2.027, 2.975, 5.737], [0.948, 0.635, 9.022], [1.867, 4.512, 7.698], [6.929, 2.682, 13.391], [8.252, 9.588, 22.806], [2.111, 2.817, 15.946], [4.371, 9.581, 24.292], [6.134, 4.157, 15.613], [1.293, 1.142, 20.156], [4.3, 1.739, 17.27], [10.22, 1.096, 14.07], [0.471, 3.464, 16.879], [2.678, 9.306, 20.824], [4.083, 8.898, 19.432], [0.417, 0.826, 23.903], [2.68, 7.695, 16.808], [7.137, 0.839, 22.523], [7.986, 5.916, 20.639], [10.35, 7.277, 14.35], [5.669, 0.834, 23.917], [7.549, 3.257, 17.24], [3.009, 6.072, 22.812], [5.445, 0.043, 19.397], [1.562, 9.574, 24.331], [4.263, 8.908, 17.42], [4.371, 6.076, 24.294], [1.578, 2.218, 18.419], [1.564, 6.071, 24.331], [2.884, 0.289, 18.922], [6.817, 6.088, 24.345], [1.566, 2.573, 24.33], [0.537, 5.759, 20.253], [4.421, 4.331, 22.329], [0.42, 7.824, 23.908], [4.418, 0.829, 22.331], [0.418, 4.324, 23.907], [2.352, 0.925, 16.909], [3.973, 3.909, 18.918], [4.374, 2.583, 24.286], [1.695, 4.757, 17.842], [7.128, 1.118, 20.216], [0.954, 7.875, 20.33], [3.198, 5.822, 20.686], [4.231, 1.85, 19.29], [4.086, 6.286, 16.594], [9.456, 4.364, 20.195], [9.664, 0.838, 22.319], [2.887, 2.449, 20.714], [9.669, 7.833, 22.324], [4.422, 7.824, 22.334], [9.622, 9.588, 24.277], [5.668, 4.334, 23.919], [8.255, 6.087, 22.812], [8.645, -0.079, 15.941], [7.14, 7.836, 22.526], [6.817, 2.585, 24.339], [6.814, 9.585, 24.336], [7.447, 8.564, 18.011], [2.083, 4.381, 19.807], [5.62, 7.419, 19.608], [1.891, 0.824, 22.515], [9.623, 6.082, 24.285], [0.587, 7.216, 16.808], [8.253, 2.588, 22.808], [3.007, 9.575, 22.814], [9.624, 7.776, 19.444], [7.655, 7.881, 19.911], [7.86, 9.702, 20.685], [9.666, 4.336, 22.323], [1.895, 7.823, 22.522], [7.139, 4.341, 22.528], [1.891, 4.324, 22.517], [8.337, 2.666, 20.713], [9.625, 2.584, 24.279], [5.67, 7.831, 23.921], [3.007, 2.576, 22.809], [5.456, 5.021, 20.25], [8.541, 6.518, 16.227], [2.319, 7.788, 18.833], [0.94, 9.373, 14.323], [7.492, 1.52, 18.288], [7.396, 8.973, 12.92], [6.259, 10.344, 16.972], [6.396, 6.796, 16.8], [0.475, 3.066, 20.39], [9.877, 9.222, 17.646], [1.567, 9.522, 16.586], [1.736, 5.771, 9.98], [5.762, 2.55, 20.344], [4.066, 4.727, 10.82], [10.213, 5.319, 12.977], [9.557, 1.123, 11.756], [3.801, 4.071, 16.682], [9.292, 3.876, 18.2], [0.376, 9.94, 19.713], [9.028, 2.769, 15.835]]}, "notes_on_the_results": {"known_limit": "Where our DFT code holds a lanthanide's 4f shell in the core, it uses pslibrary's PAW files with an added f projector. That projector was set by agreement with VASP, so a repeat in VASP isn't wholly independent. "}, "run_times": ["melt and quench of 2 cells with the learned potential PET-MAD, 64 runs (164 atoms): 2,054 to 5,279 s each on 4 vCPUs (AMD EPYC, Intel Xeon).", "r²SCAN relaxation in VASP, 128 runs (164 atoms): 1,186 to 5,922 s each on 16 vCPUs (AMD EPYC, Intel Xeon).", "HSE06 single point in VASP, 4 runs (164 atoms): 1,214 to 2,394 s each on 16 vCPUs (AMD EPYC)."]}